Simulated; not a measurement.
{"formula": "Ac3AlS6", "space_group": "Cmc2_1", "property": "Bader charges", "method": {"name": "r²SCAN+rVV10, with Bader's analysis of the density", "program": "our DFT code", "known_error": "In our tests on over 100 crystals, our DFT code's and VASP's mean charges of an element differed by 0.01 e in the median, and by about 0.3 e at most, in perchlorates, where our DFT code's match a calculation with all the electrons."}, "notes": ["Sites are numbered by element in the order of the structure's list, and are given only where an element's atoms differ by 0.05 e or more.", "A Bader charge is not an oxidation state: in a salt it's usually smaller, and in an alloy it also counts how the atoms share the space.", "Our own script averages the atoms' charges, and gives any maximum of the density on a bond between two like atoms of a non-metal or metalloid to those atoms.", "The values leave out spin–orbit coupling.", "The remaining notes are on the crystal's structure and ground state.", "The gap in r²SCAN+rVV10 is typically 20 to 30% too narrow, by our tests."], "values": {"mean_charges_e": {"Al": 2.34, "Ac": 2.11, "S": -1.44}, "charges_of_unlike_sites_e": {"S1": -1.49, "S2": -1.5, "S3": -1.48, "S4": -1.35}, "mean_basin_volumes_Å3": {"Al": 5.4, "Ac": 24.9, "S": 33.6}}, "structure": {"cell": {"a": 11.466, "b": 14.296, "c": 6.878}, "sites": [["Al", "4a", 0, 0.1947, 0], ["Ac", "4a", 0, 0.3937, 0.3898], ["Ac", "8b", 0.1862, 0.1031, 0.4506], ["S", "4a", 0, 0.0453, 0.1208], ["S", "4a", 0, 0.2146, 0.674], ["S", "8b", 0.156, 0.2587, 0.1506], ["S", "8b", 0.1598, 0.4813, 0.6718]], "relaxed_in": "r²SCAN+rVV10", "starting_structure": "a calculated one from the Alexandria database"}, "ground_state": {"method": "r²SCAN+rVV10", "program": "our DFT code", "energy_above_hull_meV_per_atom": 23, "magnetic_order": "none"}, "run_times": {"this_property": ["Our DFT code, r²SCAN+rVV10 single point with Bader charges (20 atoms, 80 k-points): 43 s on 16 vCPUs (Intel Xeon)."]}}